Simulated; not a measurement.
{"formula": "Si", "space_group": "Fd-3m", "property": "point defect", "of": {"defect": "In on Si's site"}, "method": {"name": "HSE06 supercell at one k-point, with the atoms relaxed from where r²SCAN left them after a search in PBEsol, and corrected for its size, with r²SCAN's changes of energy in a larger supercell of 128 atoms", "program": "VASP 6.6.1, with our DFT code for the band gap and the permittivities, our DFT code for the step to the valence-band top, and pydefect 0.10.1 for the correction", "known_error": "Only two deep acceptors' levels were checked, which were 0.06 and 0.13 eV deeper than measured; those tests had no larger supercell and no relaxation in the hybrid. Any check of this hybrid's levels against measurement, here or in the notes, used r²SCAN's step from the supercell's highest filled level to the valence-band top. None was repeated with the hybrid's own step, which is used here. That step is calculated in our DFT code, and is taken to be the same in VASP."}, "notes": ["Charges from +1 to −1 were calculated, in a supercell of 54 atoms whose images lie 11.5 Å apart. There, at one mean-value k-point, away from Γ, VASP relaxed seven defect structures with PBEsol, and then, with r²SCAN, the best at each charge that the defect held. A relaxation stops, often at its first step in the second functional, once it is predicted to gain under 4 meV more in the first or 8 meV in the second, and that gain is counted. One that runs out of steps may have up to 50 meV left. The size correction (after Kumagai and Oba) uses a static permittivity of 11.7.", "Only the nearest neighbours are listed, so longer bonds may be left out."], "caution": "Some of these results are doubtful; see the notes after them.", "values": {"host_band_gap_eV": 1.15, "stable_charges": [0, -1], "further_charges_may_be_stable": true, "transition_levels": [{"charges": "0/-1", "above_valence_band_eV": null, "below_conduction_band_eV": null}]}, "structure": {"origin_choice": 2, "cell": {"a": 5.444}, "sites": [["Si", "8a", 0.125, 0.125, 0.125]], "relaxed_in": "r²SCAN", "starting_structure": "a measured one from the Crystallography Open Database"}, "ground_state": {"method": "r²SCAN", "program": "our DFT code", "energy_above_hull_meV_per_atom": 0, "magnetic_order": "none"}, "notes_on_the_results": {"notes": ["VASP then relaxed the perfect cell and three of the defect's structures in HSE06, on the same lattice. The perfect cell's atoms hardly moved. The valence-band top is the perfect cell's highest level, moved by HSE06's own step from its k-point to the true top, and the gap of 1.1 eV is HSE06's by our DFT code. The step from the perfect cell's highest filled level to the valence-band top is 0.23 eV, by two HSE06 runs in our DFT code on r²SCAN's structures: the perfect supercell at its one k-point, and the crystal's own cell on a k-mesh. Having only one k-point shifts that level, usually downwards through the exact exchange, and counting the step from it cancels that error.", "A carrier is widely spread in the hybrid. In so small a cell its exchange with itself and the size correction then make its level too deep, so that isn't settled. In our tests such acceptors came out 0.15 to 0.35 eV deeper than measured.", "With r²SCAN, VASP also relaxed the states that are stable or nearly so in a larger supercell, of 128 atoms whose images lie 15.4 Å apart, and corrected them likewise. That changed their energies by 0.00 eV at 0 and −0.11 eV at −1. HSE06 wasn't run in that cell, and its energies at those charges are given the same changes. A still larger cell might move a level by up to as much again, either way.", "As the Fermi level rises through the gap, the defect's charge goes from 0 to −1. (0/−1) isn't settled, and came out 0.35 eV above the valence-band top and 0.80 eV below the conduction-band bottom. No positive state was found to be stable in the gap.", "Counting from the valence-band top, the study from r²SCAN's energies, in the same gap, has (0/−1) at 0.24 eV.", "At a charge of −1, it has 4 Si at 2.50 Å, where Si had 4 Si at 2.36 Å. At a charge of 0, with one unpaired electron and 51% of the atoms' spin on one In and two Si, it has 4 Si at 2.48 to 2.56 Å, where Si had 4 Si at 2.36 Å.", "The defect's own relaxation in HSE06 gained 0.01 eV at 0 and 0.00 eV at −1. At a charge of 0 a carrier has a wide orbital, which in so small a cell gains up to 0.12 eV too much by exchange with itself, so it may be bound that much less.", "The following capture's numbers are only for information, and aren't settled, since its level isn't. At a charge of 0 the defect can capture an electron from the conduction-band bottom, which frees 0.80 eV. The atoms then move, by 0.9 amu^½ Å in mass-weighted distance, and give 0.15 eV to phonons, so the emission peaks at 0.65 eV. By the forces that set off that motion, the phonons' mean energy is 47 meV, and so the Huang–Rhys factor is 3.1. That makes the band 0.20 eV wide at half its height in the cold, and 0.23 eV at 300 K. The two states' parabolas cross 0.73 eV up, which is the classical barrier to capture without light. Any error in HSE06's gap passes into these energies.", "These further numbers aren't settled. A state at a charge of +1 isn't counted, since a carrier is held only weakly or loosely, and a distortion that wasn't calculated might trap it. If it is counted, then by HSE06's own states, at +1, 0 and −1, (+1/0) lies 0.11 eV above the valence-band top. The energy of so spread a hole depends on the cell. At its one k-point, the perfect crystal's highest filled level lies 0.23 eV below the valence-band top, and the hole gains up to 0.12 eV by exchange with itself.", "The remaining notes are on the crystal's structure and ground state.", "At its size, the gap in r²SCAN is typically 20 to 40% too narrow, by our tests, and can be under half the real one."]}, "run_times": {"this_property": ["Our DFT code, r²SCAN single point (2 atoms, 6×6×6 k-mesh): 5 s on 4 vCPUs (Intel Xeon).", "Our DFT code, HSE06 single point with band energies (2 atoms, 7×7×7 k-mesh, bands at 3 k-points): 4 s on 16 vCPUs (Intel Xeon).", "Our DFT code, r²SCAN single point with band energies (2 atoms, 432 k-points, bands at 4 k-points): 5 s on 4 vCPUs (Intel Xeon).", "Our DFT code, r²SCAN DFPT Γ-point phonons, permittivity and Born charges with their ground state (2 atoms, 7×7×7 k-mesh, 12×12×12 k-mesh for the density and further k-points of its own for the field's response): 14 s on 4 vCPUs (Intel Xeon).", "pydefect, finite-size charge corrections, 12 runs: 2 to 3 s each on 4 vCPUs (AMD EPYC), summing to 28 s.", "Our DFT code, HSE06 single point of the perfect supercell for the step to the valence-band top (54 atoms, 1 k-point): 16 s on 16 vCPUs (Intel Xeon).", "Our DFT code, HSE06 single point with band edges for the step to the valence-band top (2 atoms, 576 k-points): 12 s on 16 vCPUs (Intel Xeon).", "Its runs, timed or not, include those on the perfect crystal, and the semilocal search for the defect's structures."]}}